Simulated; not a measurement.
{"formula": "Pd2OCl2", "space_group": "I4_1/amd", "property": "phonon spectrum", "method": {"name": "harmonic phonons by finite displacements in r²SCAN", "program": "Our DFT code for the forces and phonopy 4.13 for the interpolation, with our own scripts for the force constants and sums", "known_error": "In our tests of r²SCAN, 11 of 136 crystals with a measured structure had an imaginary mode, and in 7 crystals whose lowest mode was at 20i to 73i cm⁻¹, VASP's lay within 9 cm⁻¹ of it."}, "notes": ["The force constants are from frozen waves at 4 distinct wavevectors, on a superlattice that is at least 12 Å across.", "The LO–TO splitting is from Born charges and ε∞ found by perturbation theory in our DFT code with r²SCAN.", "The optical frequencies at Γ are without the shift of the longitudinal modes.", "The zone's boundary is listed only where a wave doubles the cell.", "The dispersion's lines are in the reciprocal axes of the conventional cell, and run from Γ up to the wave that doubles the primitive cell. A point with * is interpolated, which is least sure for the lowest branches, and can make a real mode imaginary. At ζ = 0 the longitudinal modes have their shift for that direction.", "A negative frequency is an imaginary one.", "Wavevectors q are in the reciprocal axes of the conventional cell."], "caution": "Some of these results are doubtful; see the notes after them.", "structure": {"origin_choice": 2, "cell": {"a": 6.368, "c": 9.879}, "sites": [["Pd", "8c", 0, 0, 0], ["O", "4a", 0, 0.75, 0.125], ["Cl", "8e", 0, 0.25, 0.1735]], "relaxed_in": "r²SCAN", "starting_structure": "a calculated one from the Materials Project"}, "values": {"has_imaginary_modes": true, "most_imaginary_frequency_cm-1": -21, "most_imaginary_at": "q = (0, 0, 1)", "highest_frequency_cm-1": 647, "optical_frequencies_at_gamma_cm-1": [92, 92, 97, 97, 102, 117, 117, 138, 152, 185, 185, 191, 245, 245, 259, 270, 272, 291, 291, 328, 338, 501, 501, 562, 601, 601, 643], "highest_longitudinal_frequency_at_gamma_cm-1": 647, "frequencies_at_zone_boundary_cm-1": {"q = (0, 0, 1)": [-21, -21, 39, 39, 105, 105, 106, 106, 125, 125, 143, 143, 158, 158, 223, 223, 249, 249, 268, 268, 290, 290, 340, 340, 514, 514, 569, 569, 610, 610], "q = (1/2, 0, 1/2)": [33, 46, 61, 66, 100, 101, 106, 121, 122, 122, 127, 133, 163, 177, 178, 243, 247, 263, 264, 269, 290, 313, 319, 336, 520, 536, 560, 585, 586, 626], "q = (1/2, 1/2, 0)": [69, 69, 82, 82, 90, 90, 116, 116, 117, 117, 127, 127, 149, 149, 214, 214, 260, 260, 267, 267, 314, 314, 317, 317, 541, 541, 563, 563, 604, 604]}, "dispersion_cm-1": {"(ζ, 0, 0)": {"ζ = 0": [0, 0, 0, 92, 93, 97, 97, 102, 117, 117, 138, 152, 185, 191, 191, 245, 245, 259, 270, 272, 291, 301, 328, 338, 501, 501, 562, 601, 608, 643], "ζ = 1/2*": [23, 50, 68, 72, 83, 100, 109, 114, 115, 123, 127, 140, 162, 177, 188, 238, 247, 261, 269, 269, 290, 313, 319, 336, 519, 536, 560, 578, 597, 624], "ζ = 1": [-21, -21, 39, 39, 105, 105, 106, 106, 125, 125, 143, 143, 158, 158, 223, 223, 249, 249, 268, 268, 290, 290, 340, 340, 514, 514, 569, 569, 610, 610]}, "(ζ, ζ, 0)": {"ζ = 0": [0, 0, 0, 92, 93, 97, 97, 102, 117, 117, 138, 152, 185, 191, 191, 245, 245, 259, 270, 272, 291, 301, 328, 338, 501, 501, 562, 601, 608, 643], "ζ = 1/4*": [30, 49, 66, 90, 95, 95, 96, 109, 110, 119, 131, 144, 166, 174, 195, 243, 250, 254, 267, 272, 300, 305, 324, 331, 514, 524, 567, 589, 595, 631], "ζ = 1/2": [69, 69, 82, 82, 90, 90, 116, 116, 117, 117, 127, 127, 149, 149, 214, 214, 260, 260, 267, 267, 314, 314, 317, 317, 541, 541, 563, 563, 604, 604]}, "(0, 0, ζ)": {"ζ = 0": [0, 0, 0, 92, 92, 97, 97, 102, 117, 117, 138, 152, 185, 185, 203, 245, 245, 259, 270, 272, 291, 291, 329, 338, 501, 501, 562, 601, 601, 647], "ζ = 1/2*": [24, 24, 54, 54, 60, 104, 104, 108, 131, 133, 133, 144, 173, 173, 208, 245, 247, 247, 269, 272, 290, 290, 334, 339, 506, 506, 578, 587, 587, 637], "ζ = 1": [-21, -21, 39, 39, 105, 105, 106, 106, 125, 125, 143, 143, 158, 158, 223, 223, 249, 249, 268, 268, 290, 290, 340, 340, 514, 514, 569, 569, 610, 610]}}, "density_of_states": {"bin_width_cm-1": 40, "percent_of_modes": [3, 10, 17, 12, 7, 3, 14, 8, 6, 0, 0, 0, 3, 5, 8, 4, 0], "percent_imaginary": 0.1}, "mean_frequency_cm-1": null, "zero_point_energy_meV_per_atom": null, "vibrational_entropy_J_per_K_mol_atoms": null, "isochoric_heat_capacity_J_per_K_mol_atoms": null}, "ground_state": {"method": "r²SCAN", "program": "our DFT code", "energy_above_hull_meV_per_atom": 26, "magnetic_order": "none"}, "notes_on_the_results": {"notes": ["There are imaginary modes at 1 of the 4 wavevectors that were calculated. The lowest calculated mode is 21i cm⁻¹ at the zone-boundary point q = (0, 0, 1). It has 100% of its kinetic energy on Cl, and moves the atoms mostly perpendicular to c. Cl moves furthest. So the crystal would probably distort at 0 K, unless zero-point motion prevents it. Heat can make such a structure stable, which harmonic phonons can't show.", "The sums over the modes don't count as values, since they need every mode to be real. With every imaginary mode taken as a real one of the same size, the sums over the zone give a mean frequency of 254 cm⁻¹, a zero-point energy of 47.2 meV per atom, and at 298 K an entropy of 28.8 and a heat capacity of 21.3 J/(K·mol of atoms). The lowest gap in the spectrum runs from 273 to 290 cm⁻¹.", "The remaining notes are on the crystal's structure and ground state.", "In our tests on compounds of Rh, Ir, Pd, Pt or Au with oxygen or a halogen, so narrow a gap in r²SCAN was typically 45 to 65% narrower than HSE06's, which may itself be too wide."]}, "run_times": {"this_property": ["Our DFT code, r²SCAN single point, 9 runs (10 atoms, 128 k-points): 9 to 45 s each on 4 vCPUs, summing to 4.5 min.", "Our DFT code, r²SCAN single point, 18 runs (20 atoms, 64 k-points): 13 to 20 s each on 16 vCPUs (AMD EPYC), summing to 4.7 min.", "Our DFT code, r²SCAN DFPT permittivity and Born charges with their ground state (10 atoms, 5×5×5 k-mesh, further k-points of its own for the field's response): 17 s on 16 vCPUs (AMD EPYC).", "phonopy, phonon spectrum and thermal properties from given force constants (10 atoms): 3 s on 4 vCPUs (AMD EPYC).", "phonopy, phonon density of states from given force constants (10 atoms): 2 s on 4 vCPUs (AMD EPYC).", "phonopy, phonon dispersion from given force constants (10 atoms): 2 s on 4 vCPUs (AMD EPYC).", "Together these used 98 vCPU-minutes."]}}